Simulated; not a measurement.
{"formula": "Sb2S3", "space_group": "C2/m", "property": "point defect", "of": {"defect": "S on Sb's site", "site": ["Sb", "4i", 0.1284, 0, 0.4894]}, "method": {"name": "HSE06 supercell at one k-point, with the atoms held where r²SCAN+rVV10 left them after a search in PBEsol, and corrected for its size", "program": "VASP 6.6.1, with our DFT code for the band gap and the permittivities, and pydefect 0.10.1 for the correction"}, "notes": ["Only the nearest neighbours are listed, so longer bonds may be left out.", "The remaining notes are on the crystal's structure and ground state.", "The gap in r²SCAN+rVV10 is typically 20 to 30% too narrow, by our tests."], "caution": "Some of these results are doubtful; see the notes after them.", "structure": {"cell": {"a": 13.762, "b": 3.805, "c": 11.176, "beta": 80.95}, "sites": [["Sb", "4i", 0.1284, 0, 0.4894], ["Sb", "4i", 0.2847, 0, 0.8319], ["S", "4i", 0.1342, 0, 1.0729], ["S", "4i", 0.2925, 0, 0.3682], ["S", "4i", 0.4263, 0, 0.6556]], "relaxed_in": "r²SCAN+rVV10", "starting_structure": "a guess, made by putting other elements into a known structure and scaling its cell"}, "values": {"host_band_gap_eV": 1.61, "stable_charges": [1, -1], "transition_levels": [{"charges": "+1/-1", "above_valence_band_eV": 0.68, "below_conduction_band_eV": 0.93}]}, "ground_state": {"method": "r²SCAN+rVV10", "program": "our DFT code", "energy_above_hull_meV_per_atom": 50, "magnetic_order": "none"}, "notes_on_the_results": {"notes": ["Charges from +1 to −1 were calculated, in a supercell of 50 atoms whose images lie 11.2 Å apart. There, at one mean-value k-point, away from Γ, VASP relaxed ten defect structures with PBEsol, and then, with r²SCAN+rVV10, the best at each charge that the defect held. A relaxation stops, often at its first step in the second functional, once it is predicted to gain under 4 meV more in the first or 8 meV in the second, and that gain is counted. One that runs out of steps may have up to 50 meV left. The size correction (after Kumagai and Oba) uses a static permittivity of 9 to 70 by axis. Of two sites it is on the one that is lowest at a charge of +1, by 0.12 eV in PBEsol. Its other charges were started only there, and on another site its levels may differ.", "VASP then ran HSE06 on four of the defect's structures and on the perfect cell, with the atoms held. Those are the states that were stable in r²SCAN or might become so, and the hybrid hasn't tested any other charge. The valence-band top is the perfect cell's highest level, moved by r²SCAN's step from its k-point to the true top, and the gap of 1.6 eV is HSE06's by our DFT code. These values leave out spin–orbit coupling, which narrows the ground state's gap by 0.04 eV.", "As the Fermi level rises through the gap, the defect's charge goes from +1 to −1. (+1/−1) lies 0.68 eV above the valence-band top and 0.93 eV below the conduction-band bottom. It takes more than one electron at once (negative U), and there the charge 0 lies 0.29 eV higher.", "Counting from the valence-band top, the study from r²SCAN+rVV10's energies, in the same gap, has (+1/−1) at 0.61 eV.", "At a charge of +1, it has 3 S at 2.04 to 2.11 Å, where Sb had 5 S at 2.44 to 2.81 Å (of which 2 S are now 3.29 Å away), and lies 0.7 Å off the site. At a charge of −1, it has 2 S at 2.07 Å, where Sb had 5 S at 2.44 to 2.81 Å (of which 3 S are now 3.18 to 3.28 Å away), and lies 0.7 Å off the site.", "The remaining notes are on the crystal's structure and ground state.", "The crystal's relaxation moved far from the starting structure.", "Started from a learned potential's guess instead, DFT relaxes the crystal into another form, with space group C2/m and 26.08 Å³ per atom, which is 12 meV per atom lower.", "The crystal lies 50 meV per atom above another structure of this formula, one from the Materials Project in space group Pnma."], "on_the_method": {"known_error": "This sort of defect wasn't checked systematically, but donors' levels deeper than 0.1 eV were 0.3 eV from measured ones on average, and anion vacancies' 0.5 eV."}}, "run_times": {"this_property": ["Our DFT code, r²SCAN single point, 2 runs (10 atoms): 7 s (36 k-points) and 14 s (144 k-points) on 4 vCPUs (AMD EPYC).", "Our DFT code, r²SCAN single point with band energies (10 atoms, 36 k-points, bands at 98 k-points): 6 s on 16 vCPUs (AMD EPYC).", "Our DFT code, r²SCAN single point with band energies, 2 runs (10 atoms, 36 k-points): 9 s (bands at 15 k-points) and 12 s (bands at 31 k-points) on 4 vCPUs (AMD EPYC).", "Our DFT code, HSE06 single point with band energies (10 atoms, 60 k-points, bands at 3 k-points): 2.5 min on 16 vCPUs (AMD EPYC).", "Our DFT code, r²SCAN single point with band energies (10 atoms, 96 k-points, bands at 4 k-points): 12 s on 4 vCPUs (Intel Xeon).", "Our DFT code, r²SCAN DFPT Γ-point phonons, permittivity and Born charges with their ground state (10 atoms, 96 k-points, further k-points of its own for the field's response): 47 s on 16 vCPUs (AMD EPYC).", "Our DFT code, r²SCAN DFPT Γ-point phonons with their ground state (10 atoms, 405 k-points): 82 s on 16 vCPUs (AMD EPYC).", "pydefect, finite-size charge corrections, 18 runs: 2 to 5 s each on 4 vCPUs (AMD EPYC), summing to 47 s.", "Its runs, timed or not, include those on the perfect crystal, and the semilocal search for the defect's structures."]}}